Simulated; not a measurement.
{"material": "amorphous Fe₆₇Ta₂₀Co₁₃", "nominal_atomic_percent": {"Co": 13.0, "Fe": 67.0, "Ta": 20.0}, "how_its_cells_were_made": "The learned potential PET-OMat-S 1.0 cooled 4 melts of about 100 atoms (starting temperature 1800 to 2000 K) at 14 to 45 K/ps, with its pressure corrected to DFT's, to 45% of their starting temperature, and then to 300 K in a few ps. VASP, in r²SCAN at one k-point, with collinear spin from a ferromagnetic start, then relaxed each glass's atoms and volume at 0 K. So fast a quench leaves more disorder than a real glass has, and the composition may really crystallise or unmix.", "cell": "Number 3 of 4. One cell's values scatter about the glass's.", "atoms_in_the_cell": {"Co": 13, "Fe": 65, "Ta": 19}, "structure": {"method": "A learned potential's quench, relaxed in r²SCAN by VASP.", "cubic_cell_side_angstrom": 10.794, "positions_angstrom": {"Co": [[10.14, 7.9, 4.23], [3.1, 2.17, 3.38], [8.99, 1.32, 3.28], [7.22, 2.82, 9.95], [0.34, 7.12, 6.31], [3.25, 6.05, 2.68], [6.35, 4.64, 0.51], [4.06, 5.09, 0.48], [4.98, 2.57, 0.48], [8.26, 9.86, 7.44], [2.67, 1.24, 1.01], [3.06, 4.58, 7.66], [10.12, 8.14, 8.39]], "Fe": [[5.3, 2.15, 4.74], [3.43, 7.45, 0.66], [5.59, 1.53, 8.81], [8.78, 7.7, 6.3], [7.22, 5.71, 6.59], [1.38, 8.15, 2.16], [10.74, 0.48, 4.77], [10.34, 1.71, 6.83], [1.54, 2.2, 8.03], [3.23, 6.2, 9.34], [8.39, 10.35, 1.77], [6.02, 0.39, 6.56], [7.76, 7.51, 8.71], [0.14, 3.88, 0.81], [1.62, 8.87, 7.73], [9.99, 5.92, 2.05], [7.04, 2.66, 1.88], [7.98, 6.46, 0.4], [6.77, 0.82, 3.54], [1.59, 2.11, 5.1], [1.38, 6.44, 4.09], [4.69, 0.66, 2.25], [3.62, 0.33, 4.93], [5.64, 6.82, 10.08], [0.89, 4.19, 3.33], [1.03, 6.28, 8.47], [9.35, 3.55, 2.61], [0.57, 1.86, 2.47], [8.42, 7.78, 2.57], [6.45, 8.38, 6.55], [8.83, 3.69, 6.73], [5.08, 6.65, 7.64], [10.03, 6.0, 10.05], [5.16, 4.55, 6.1], [2.03, 0.03, 9.4], [8.21, 1.33, 5.81], [6.25, 9.73, 8.82], [6.65, 2.93, 7.19], [2.55, 3.55, 1.49], [6.44, 9.31, 2.56], [3.31, 2.42, 9.6], [9.53, 5.82, 7.6], [3.85, 0.12, 7.82], [7.62, 5.23, 2.59], [1.67, 4.2, 9.62], [0.48, 10.5, 0.53], [8.64, 4.21, 0.42], [8.11, 1.17, 8.48], [10.08, 2.88, 4.74], [5.56, 9.75, 4.67], [10.59, 0.38, 8.74], [4.27, 0.27, 10.28], [1.72, 0.21, 6.61], [7.24, 8.62, 0.33], [9.99, 8.03, 0.77], [2.07, 10.79, 3.0], [10.38, 9.64, 6.47], [2.74, 9.7, 0.77], [7.66, 5.05, 8.98], [0.98, 1.99, 10.5], [5.05, 9.15, 0.58], [7.19, 7.0, 4.4], [1.12, 8.33, 10.08], [4.03, 8.97, 6.37], [2.7, 6.69, 6.62]], "Ta": [[3.02, 4.42, 4.77], [9.32, 1.66, 0.51], [4.71, 6.83, 4.88], [5.73, 6.87, 1.96], [4.99, 4.08, 2.79], [9.99, 3.36, 8.96], [8.98, 9.79, 9.93], [6.66, 0.48, 0.27], [3.85, 2.36, 6.81], [1.46, 5.99, 0.73], [7.34, 3.63, 4.56], [9.51, 5.55, 4.72], [8.16, 9.69, 4.72], [5.14, 4.23, 9.01], [0.81, 4.32, 6.51], [3.8, 8.8, 3.01], [1.75, 8.89, 5.01], [10.45, 9.84, 2.79], [3.76, 8.65, 9.08]]}}, "density": {"method": "The volume that VASP's r²SCAN gave after the learned potential's quench.", "known_error": "Against 31 measured amorphous metals it was 3% high on average, and its root-mean-square error in a change was 9%.", "g_per_cm3": 10.3}}